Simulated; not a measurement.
{"material": "amorphous Hf₈₇Si₁₃ oxide", "family": "amorphous high-κ oxides", "design": {"base": "Hf", "second": "Si", "second_percent": 13, "third": null, "third_percent": 0, "fourth": null, "fourth_percent": 0, "nitrogen": 0}, "nominal_atomic_percent": {"Hf": 29.0, "O": 66.67, "Si": 4.33}, "method": "One cell of this glass, which learned potentials quenched from the melt and DFT then relaxed. One cell's values scatter about the glass's. Springs kept the hot anions from pairing. So fast a quench leaves more disorder than a real glass has, and the composition may really crystallise or unmix. VASP then calculated the cells in r²SCAN+rVV10 at one k-point, without spin. A cell counts as relaxed if no force is over 0.15 eV/Å. A learned potential proposes how the ions follow a strain or a field, and directions in which it slides are pinned. That can leave one cell's modulus a fifth too high. The moduli are Voigt's averages, an upper bound. Neighbours are counted within 1.32 times the cation's usual distance to its three nearest anions, and their means are over the cations. The mean bond length averages each kind of bond's median. The formation energy is from the elements' crystals and molecules, whose runs had their own cutoff and k-meshes, with no correction. The electrons' responses are plain r²SCAN's. The spectrum is of independent electrons on a finer mesh, with the empty bands raised by HSE06's shift. Tauc's line is fitted where α is 30,000 to 200,000 per cm, and no gap is given where it ends well below the cells' lowest transitions. The index is at 633 nm, from ε∞ in a finite field, with that spectrum's dispersion.", "check_against_measurements": {"summary": "Against measurements on dense films and bulk glasses of oxides and oxynitrides, this method's mean error, and its root-mean-square error in a change, were: density 1% low and 5% (45 cases); Young's modulus 18% low and 21% (29 cases); index 1% high and 3% (34 cases); dielectric constant κ 3% low and 37% (76 cases); Tauc gap 13% low and 23% (31 cases, and 1 with no value). Over amorphous materials of all sorts, they were 1% high and 2% for 50 bond lengths, and 1% high and 13% for 53 coordination numbers. No formation energy or thermal conductivity was compared.", "properties": {"density": {"bar": "met", "least_change_taken_as_resolved": "12%"}, "Young's modulus": {"bar": "missed, with an error in a change of 21% (23% among films), against a bar of 11% and 64% for predicting no change", "least_change_taken_as_resolved": "26%"}, "refractive index": {"bar": "missed, with an error in a change of 4.1% among films, against a bar of 3.5% and 19% for predicting no change", "least_change_taken_as_resolved": "7%"}, "dielectric constant κ": {"bar": "missed, with an error in a change of 37% (45% among films), against a bar of 15% and 90% for predicting no change", "least_change_taken_as_resolved": "57%"}, "Tauc gap": {"bar": "missed, with an error in a change of 23%, against a bar of 9% and 39% for predicting no change", "least_change_taken_as_resolved": "26%"}, "mean bond length": {"bar": "missed, with an error in a change of 2.7% among films, against a bar of 2% and 22% for predicting no change", "least_change_taken_as_resolved": "4%"}, "mean coordination number": {"bar": "missed, with an error in a change of 13% (15% among films), against a bar of 10% and 69% for predicting no change", "least_change_taken_as_resolved": "17%"}}}, "atoms_in_the_cell": {"Hf": 29, "O": 66, "Si": 4}, "density_g_per_cm3": 8.955, "youngs_modulus_gpa": 152.741, "mean_coordination": 6.152, "mean_bond_length_angstrom": 2.068, "formation_energy_ev_per_atom": -3.636, "static_dielectric_constant": 17.559, "refractive_index": 2.065, "tauc_gap_ev": 5.547, "bulk_modulus_gpa": 130.69, "shear_modulus_gpa": 58.512, "electronic_dielectric_constant": 4.148, "hse06_gap_between_levels_at_gamma_ev": 5.164, "failures": [], "structure_from_the_learned_potential": {"cubic_cell_side_angstrom": 10.621, "positions_angstrom": {"Hf": [[7.107, 8.82, 8.427], [0.135, 5.901, 1.693], [4.519, 6.785, 6.404], [5.266, 6.359, 9.514], [2.69, 4.727, 4.559], [8.305, 2.218, 6.752], [7.571, 7.695, 4.171], [10.58, 6.941, 5.295], [5.115, 2.039, 1.634], [7.486, 0.25, 3.525], [4.972, 10.306, 5.664], [1.798, 1.059, 7.406], [4.919, 0.57, 8.784], [8.548, 6.327, 10.056], [6.834, 3.12, 9.486], [6.177, 8.968, 1.077], [2.654, 8.689, 3.959], [9.69, 1.794, 1.63], [9.589, 0.519, 9.167], [2.171, 1.225, 3.367], [7.702, 4.121, 2.529], [7.503, 5.409, 6.653], [3.707, 3.629, 7.708], [2.402, 1.105, 0.104], [10.242, 10.559, 5.131], [10.202, 9.127, 1.864], [2.897, 4.81, 0.919], [1.534, 6.076, 8.466], [2.662, 8.378, 0.128]], "O": [[5.499, 5.277, 7.546], [8.968, 9.434, 8.508], [10.408, 7.339, 3.052], [3.183, 1.92, 8.931], [9.437, 3.533, 5.831], [8.356, 0.785, 5.337], [0.378, 1.984, 4.369], [9.491, 0.128, 3.048], [1.671, 6.405, 0.222], [10.192, 5.291, 9.434], [1.456, 3.906, 8.852], [2.897, 8.118, 2.156], [10.108, 1.238, 7.179], [5.479, 1.767, 10.344], [6.108, 0.245, 2.0], [2.279, 2.745, 6.55], [1.984, 5.354, 2.67], [2.898, 5.472, 6.863], [1.14, 9.583, 0.691], [9.795, 3.991, 3.083], [4.664, 5.515, 1.619], [4.667, 7.822, 0.204], [5.275, 7.77, 8.047], [3.512, 10.195, 10.034], [0.713, 4.797, 4.953], [3.413, 2.917, 0.779], [3.431, 0.002, 4.333], [9.802, 2.631, 10.203], [7.947, 6.815, 8.077], [5.695, 3.387, 3.194], [6.788, 5.164, 9.999], [4.12, 8.5, 5.486], [5.782, 1.381, 4.738], [5.479, 2.562, 7.988], [8.112, 2.142, 2.928], [9.272, 0.169, 0.566], [7.885, 1.526, 8.699], [1.009, 9.85, 3.526], [6.987, 3.593, 5.492], [7.919, 8.886, 2.391], [6.203, 10.305, 7.331], [8.703, 6.131, 5.101], [5.567, 7.884, 2.8], [0.973, 0.718, 9.27], [3.702, 0.247, 7.131], [4.304, 6.015, 4.244], [7.151, 7.756, 10.352], [3.739, 5.043, 9.529], [2.586, 7.67, 8.825], [6.652, 9.435, 4.71], [0.836, 4.055, 0.783], [7.005, 3.147, 0.945], [8.816, 5.225, 1.191], [1.262, 10.228, 6.138], [6.393, 6.902, 5.662], [9.846, 7.498, 0.557], [6.814, 5.862, 3.173], [4.394, 3.682, 5.595], [9.381, 8.684, 5.089], [3.489, 0.745, 1.862], [2.884, 3.015, 3.587], [0.236, 6.77, 7.21], [7.992, 3.941, 7.967], [1.001, 1.493, 1.666], [1.907, 7.108, 4.895], [6.231, 9.957, 9.874]], "Si": [[5.222, 6.301, 2.912], [5.633, 3.016, 4.806], [10.39, 3.516, 4.563], [0.225, 3.862, 9.903]]}}, "structure_relaxed_by_dft": {"cubic_cell_side_angstrom": 10.556, "positions_angstrom": {"Hf": [[7.013, 8.807, 8.364], [0.344, 6.069, 1.636], [4.462, 6.753, 6.351], [5.484, 6.291, 9.385], [2.617, 4.708, 4.482], [8.173, 2.148, 6.779], [7.464, 7.636, 4.091], [10.457, 6.924, 5.193], [4.867, 1.878, 1.857], [7.318, 0.248, 3.424], [4.934, 10.254, 5.626], [1.861, 0.886, 7.254], [4.904, 0.662, 8.843], [8.582, 6.317, 10.114], [6.957, 3.091, 9.546], [6.026, 8.856, 1.066], [2.549, 8.675, 3.965], [9.468, 1.798, 1.471], [9.674, 0.32, 9.005], [2.016, 1.244, 3.391], [7.649, 4.087, 2.308], [7.468, 5.331, 6.572], [3.67, 3.62, 7.742], [2.161, 1.043, 0.112], [10.076, 10.511, 5.104], [10.129, 9.205, 1.84], [2.925, 4.719, 0.752], [1.472, 6.175, 8.352], [2.679, 8.391, 0.06]], "O": [[5.469, 5.243, 7.469], [8.924, 9.218, 8.339], [10.434, 7.437, 3.025], [3.102, 1.877, 8.917], [9.362, 3.553, 5.997], [8.193, 0.907, 5.194], [0.381, 1.952, 4.551], [9.33, 0.299, 3.001], [1.751, 6.408, 0.104], [10.07, 5.129, 9.321], [1.745, 4.134, 9.018], [2.831, 8.138, 2.14], [9.985, 1.07, 7.035], [5.625, 1.935, 0.029], [5.741, 0.021, 2.084], [2.206, 2.73, 6.614], [2.076, 5.362, 2.586], [2.839, 5.479, 6.877], [1.18, 9.65, 0.707], [9.347, 3.475, 3.216], [4.619, 5.41, 1.59], [4.609, 7.679, 0.111], [5.219, 7.781, 7.953], [3.589, 10.198, 10.131], [0.57, 4.756, 4.695], [3.288, 2.8, 0.784], [3.304, 0.055, 4.408], [10.488, 2.273, 9.889], [7.677, 6.649, 8.169], [5.59, 3.477, 3.126], [6.844, 5.043, 10.286], [4.085, 8.454, 5.39], [5.595, 1.401, 4.558], [5.466, 2.523, 8.057], [7.423, 1.995, 2.382], [9.226, 0.087, 0.461], [7.998, 1.496, 8.743], [0.899, 9.86, 3.48], [6.895, 3.523, 5.483], [7.839, 8.878, 2.346], [6.224, 10.376, 7.292], [8.631, 6.065, 4.994], [5.526, 7.753, 2.779], [1.122, 0.19, 8.981], [3.735, 0.134, 7.198], [4.278, 5.925, 4.24], [7.103, 7.691, 10.303], [4.002, 4.96, 9.513], [2.44, 7.81, 8.66], [6.551, 9.373, 4.68], [0.732, 4.132, 0.854], [8.327, 3.188, 0.515], [8.91, 5.503, 1.45], [1.21, 9.99, 6.01], [6.356, 6.845, 5.623], [9.928, 7.587, 0.442], [6.779, 5.763, 3.125], [4.309, 3.669, 5.585], [9.217, 8.64, 5.01], [3.248, 0.666, 1.897], [2.91, 2.981, 3.533], [0.068, 6.716, 7.122], [7.852, 3.894, 7.939], [0.865, 1.569, 1.723], [1.891, 7.005, 4.868], [6.222, 9.942, 9.841]], "Si": [[5.175, 6.165, 2.889], [5.534, 3.047, 4.732], [10.189, 3.417, 4.638], [0.367, 3.829, 9.848]]}}, "run_times": ["melt and quench on the learned potential PET-MAD-S 1.6 (with VASP's single points, to correct its pressure), 6 runs (99 to 102 atoms): 3,299 to 7,846 s each on 4 vCPUs (AMD EPYC, Intel Xeon).", "r²SCAN+rVV10 relaxation in VASP, 6 runs (99 to 102 atoms): 262 to 2,889 s each on 16 vCPUs (AMD EPYC, Intel Xeon).", "r²SCAN response to a field in VASP, 4 runs (99 to 102 atoms): 1,080 to 2,106 s each on 16 vCPUs (AMD EPYC, Intel Xeon).", "r²SCAN+rVV10 force constants in VASP, 4 runs (99 to 102 atoms): 465 to 828 s each on 16 vCPUs (AMD EPYC, Intel Xeon).", "r²SCAN+rVV10 elastic constants in VASP, 6 runs (99 to 102 atoms): 821 to 1,371 s each on 16 vCPUs (AMD EPYC, Intel Xeon).", "HSE06 levels in VASP, 4 runs (99 to 102 atoms): 120 to 216 s each on 16 vCPUs (AMD EPYC, Intel Xeon).", "r²SCAN optical spectrum in VASP, 4 runs (99 to 102 atoms): 606 to 783 s each on 16 vCPUs (AMD EPYC, Intel Xeon)."]}